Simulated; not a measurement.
{"property": "hyperfine couplings of a paramagnetic defect, as ESR and ENDOR would see them", "host": "β-Ga₂O₃", "formula": "Ga2O3", "defect": "an interstitial C", "symbol": "C_i", "charge": 3, "spin_S": "1/2", "method": "Every coupling is calculated by DFT, and not measured, in the plane-wave PAW program VASP 6.6.1 (a patched build), with the tensors as in Szász, Hornos, Marsman and Gali (Phys. Rev. B 88, 075202). Each is under its method's name: the screened hybrid HSE06; DD-PBE0, an unscreened hybrid with a share of 1/ε∞ = 0.265 of exact exchange (with ε∞ from r²SCAN in our DFT code); the meta-GGA r²SCAN; or the GGA PBEsol. With less exact exchange a trapped carrier tends to spread further. The cell has 170 sites, on r²SCAN's lattice from our DFT code, with the Γ point alone, a cutoff of 405 eV and the PAW files C, Ga_d_GW and O. The starting structure and the spin came from an earlier search over sites, shapes and spins, in r²SCAN and HSE06 in our DFT code. HSE06 relaxed it at that spin, aiming at forces under 0.05 eV/Å. Each method was then made self-consistent at that one structure and spin, from HSE06's orbitals. The contact term includes VASP's perturbative term for the core's polarisation at C and O, which VASP finds with a GGA's potential in every method. It leaves out the frozen core's polarisation at Ga. The calculation is scalar-relativistic, with no spin–orbit coupling, and so has no g shift and no orbital term. It has no vibrations either. Nuclear spins, moments and abundances are from EasySpin's table, after Stone (IAEA INDC(NDS)-0658 and 0650).", "lab_check": "For nuclei other than transition-metal guests' own, the method passed its check against 73 measured couplings of 45 centres: HSE06's median error in a coupling's size was 7%, with 65 within 30%. DD-PBE0's was 7%, r²SCAN's 10% and PBEsol's 19%. HSE06's median error in 16 measured quadrupole couplings' sizes was 8%, and 58 of 71 centres had the point group of their source's model. Signs weren't checked, and many of the measured values were read from abstracts or from others' tables. Another 8 measured centres have no finished calculation.", "known_error": "In tests in HSE06 on a few centres, the largest coupling of the atom with the most spin changed by up to 7% in a cell twice as large (5 centres, in SiC, AlN, Si₃N₄ and HfO₂), by up to 3% with a higher cutoff and finer grids (9 centres), and by under 1% when relaxed further (10). In the first two of those tests, weaker couplings changed by up to 11% and 6%. All of those were at the Γ point. For five more centres in smaller cells of InGaZnO₄, In₂O₃ and ZnO, three of them at a mean-value point, the higher cutoff and finer grids changed none by over 4%. In narrower gaps the spin reaches further, and the errors are larger: for Se⁺ in Si, in PBEsol, 512 sites on a mesh changed the nearest Si's coupling by about 20%, and a weaker one by over a factor of two. Each PAW file was tested on a few small radicals or free ions, against all-electron X2C in PySCF in the same functional, with the coupling's operator by our own code. Each isotope below has VASP's error in a for the worst test with s-like spin, and for the worst with pure p or d spin, whose a comes from polarisation alone, where there was such a test. Those errors are percentages of the all-electron HSE06 value, and a positive one lies on the side away from zero. With p or d spin, much of r²SCAN's and PBEsol's difference from HSE06 in a is this error in the core's treatment, so b and the atoms' spins compare the functionals more fairly. The field gradients weren't tested in that way. Quadrupole couplings of B, Zn, Ga, Ge and In may be somewhat off. Searching 47 defects again, with three times the random moves, found a state that was over 0.1 eV lower at 5 of their 154 stable charges (3%), all in oxides.", "definitions": "Couplings are for H = S·A·I, with the state's whole spin S, and include the sign of the isotope's magnetic moment. The isotropic part a is the contact term. The axial part b is half of the dipolar principal value of largest size, so an axial tensor has a + 2b along its axis and a − b across it. At g = 2, 28.0 MHz splits a line by 1 mT. Vzz is the electric field gradient's principal value of largest size, and η is |Vxx − Vyy|/|Vzz|. In the methods other than HSE06, b and Vzz are from the principal values whose axes lie nearest to HSE06's. An atom's spin is the net spin, in electrons, of all the space that is nearer to it than to any other atom, so a vacancy's is shared among its neighbours. The parts by angular momentum are those within its PAW sphere, which misses much of a diffuse orbital and can take in some of a neighbour's. Places are in Å from the defect's middle. They and the axes are in the Cartesian frame of the primitive cell below. A small v is a vacancy.", "notes": ["In the search this charge was never the lowest, at any Fermi level in the gap, so it would be seen only out of equilibrium, as after light or irradiation."], "structure_in_HSE06": {"in_words": "One C lies between the sites, with 3 O at 1.35 to 1.37 Å. Of the host's other atoms, these have drawn apart: Ga–O from 1.94 to 2.73 Å and Ga–O from 1.94 to 2.72 Å.", "atoms_as_element_x_y_z_spin": ["C 0.00 0.00 0.00 0.58", "O -1.34 0.00 0.18 0.07", "O 0.57 -1.13 -0.52 0.10", "O 0.57 1.13 -0.52 0.10", "Ga 1.40 -1.51 1.23 0.01", "Ga 1.40 1.51 1.23 0.01", "Ga 1.31 -0.01 -2.20 0.01", "Ga -2.15 -0.01 -1.61 0.02"]}, "spin_on_all_atoms_by_element": {"HSE06": {"C": 0.58, "Ga": 0.07, "O": 0.35}, "DD-PBE0": {"C": 0.58, "Ga": 0.07, "O": 0.35}, "r²SCAN": {"C": 0.57, "Ga": 0.08, "O": 0.35}, "PBEsol": {"C": 0.48, "Ga": 0.13, "O": 0.4}}, "isotopes": {"¹³C": {"I": "1/2", "γ/2π_MHz/T": 10.708, "natural_abundance_percent": 1.07, "tests_on_radicals": {"with s-like spin": {"all_electron_a_in_HSE06_MHz": 288, "VASP's_error_percent": {"HSE06": 1, "r²SCAN": 9, "PBEsol": 5}}, "with pure p spin": {"all_electron_a_in_HSE06_MHz": 83.2, "VASP's_error_percent": {"HSE06": 5, "r²SCAN": 40, "PBEsol": 19}}, "VASP's_error_in_b_in_HSE06_percent": 3}}, "⁶⁹Ga": {"I": "3/2", "γ/2π_MHz/T": 10.248, "Q_barn": 0.171, "natural_abundance_percent": 60.108, "tests_on_radicals": {"with s-like spin": {"all_electron_a_in_HSE06_MHz": 1783, "VASP's_error_percent": {"HSE06": -1, "r²SCAN": -3, "PBEsol": 0}}, "with pure p spin": {"all_electron_a_in_HSE06_MHz": -310, "VASP's_error_percent": {"HSE06": 22, "r²SCAN": 31, "PBEsol": 5}}, "VASP's_error_in_b_in_HSE06_percent": -2}}, "¹⁷O": {"I": "5/2", "γ/2π_MHz/T": -5.774, "Q_barn": -0.0256, "natural_abundance_percent": 0.038, "tests_on_radicals": {"with s-like spin": {"all_electron_a_in_HSE06_MHz": -275, "VASP's_error_percent": {"HSE06": 3, "r²SCAN": 15, "PBEsol": 6}}, "with pure p spin": {"all_electron_a_in_HSE06_MHz": -58.8, "VASP's_error_percent": {"HSE06": 5, "r²SCAN": 69, "PBEsol": 19}}, "VASP's_error_in_b_in_HSE06_percent": 2}}}, "about_the_shells": "No symmetry was imposed on the runs. The approximate point group has those of the crystal's operations that keep the nearby atoms within 0.07 Å (0.2 Å in a flexible network, if its bonds match), and the main spins and their couplings within 15%, in HSE06 or on a mesh if one was run. Spins and tensors are averaged over it, since the supercell and its k-point often have less symmetry than the defect. Where they split like nuclei by more than that, the group found is too low. A shell is the nuclei of one element that lie about as far from the defect's middle and whose principal values match within about 5% of the largest, by symmetry or by chance. Its values are their mean, and its place, neighbours and axis are those of one of them. Only the defect's own atoms, those with the most spin and the most strongly coupled are given, and none that lies nearly as close to the defect's image in the next cell. The values are for one frozen structure, whose spin can be gathered on fewer atoms than ESR finds. A real centre that hops or tunnels between like distortions shows their average, and one on another of the host's sites may differ.", "approximate_point_group": "Cs", "shells": [{"nucleus": "¹³C", "count": 1, "role": "the defect's own and the one with the most spin in HSE06", "place_Å": "0.00 0.00 0.00", "neighbours": "3 O at 1.35 to 1.37 Å", "spin_on_each_atom": {"HSE06": 0.578, "DD-PBE0": 0.582, "r²SCAN": 0.575, "PBEsol": 0.477}, "spin_in_its_sphere_in_HSE06": {"s": 0.054, "p": 0.316}, "isotropic_a_MHz": {"HSE06": 335, "DD-PBE0": 337, "r²SCAN": 380, "PBEsol": 273}, "core's_part_of_a_in_HSE06_MHz": -67.6, "axial_b_MHz": {"HSE06": 64.5, "DD-PBE0": 65.0, "r²SCAN": 66.3, "PBEsol": 52.0}, "principal_values_in_HSE06_MHz": [464, 271, 270], "axis_of_b_in_HSE06": "0.33 0.00 0.94"}, {"nucleus": "⁶⁹Ga", "count": 1, "place_Å": "-2.15 -0.01 -1.61", "from_the_nearest_atom_with_the_most_spin_Å": 2.68, "neighbours": "4 O at 1.79 to 1.96 Å", "spin_on_each_atom": {"HSE06": 0.017, "DD-PBE0": 0.016, "r²SCAN": 0.018, "PBEsol": 0.021}, "spin_in_its_sphere_in_HSE06": {"s": 0.008, "p": 0.009, "d": 0.003}, "isotropic_a_MHz": {"HSE06": 147, "DD-PBE0": 143, "r²SCAN": 184, "PBEsol": 226}, "axial_b_MHz": {"HSE06": 7.11, "DD-PBE0": 7.11, "r²SCAN": 7.12, "PBEsol": 7.0}, "principal_values_in_HSE06_MHz": [161, 140, 139], "axis_of_b_in_HSE06": "0.38 0.00 0.92", "quadrupole_coupling_eQVzz/h_MHz": {"HSE06": 44.5, "DD-PBE0": 44.7, "r²SCAN": 43.0, "PBEsol": 43.4}, "η_in_HSE06": 0.65}, {"nucleus": "⁶⁹Ga", "count": 1, "place_Å": "1.31 -0.01 -2.20", "from_the_nearest_atom_with_the_most_spin_Å": 2.56, "neighbours": "6 O at 1.87 to 2.16 Å", "spin_on_each_atom": {"HSE06": 0.011, "DD-PBE0": 0.011, "r²SCAN": 0.012, "PBEsol": 0.015}, "spin_in_its_sphere_in_HSE06": {"s": 0.006, "p": 0.003, "d": 0.001}, "isotropic_a_MHz": {"HSE06": 122, "DD-PBE0": 118, "r²SCAN": 150, "PBEsol": 208}, "axial_b_MHz": {"HSE06": 2.64, "DD-PBE0": 2.65, "r²SCAN": 2.5, "PBEsol": 2.66}, "principal_values_in_HSE06_MHz": [127, 119, 119], "axis_of_b_in_HSE06": "-0.51 0.00 0.86", "quadrupole_coupling_eQVzz/h_MHz": {"HSE06": 22.1, "DD-PBE0": 22.2, "r²SCAN": 21.6, "PBEsol": 21.3}, "η_in_HSE06": 0.9}, {"nucleus": "¹⁷O", "count": 1, "place_Å": "-1.34 0.00 0.18", "from_the_nearest_atom_with_the_most_spin_Å": 1.35, "neighbours": "1 C at 1.35 Å and 1 Ga at 1.96 Å", "spin_on_each_atom": {"HSE06": 0.066, "DD-PBE0": 0.066, "r²SCAN": 0.061, "PBEsol": 0.063}, "spin_in_its_sphere_in_HSE06": {"s": 0.005, "p": 0.04}, "isotropic_a_MHz": {"HSE06": -48.8, "DD-PBE0": -48.6, "r²SCAN": -58.5, "PBEsol": -54.8}, "core's_part_of_a_in_HSE06_MHz": 6.94, "axial_b_MHz": {"HSE06": -11.6, "DD-PBE0": -11.7, "r²SCAN": -11.3, "PBEsol": -9.97}, "principal_values_in_HSE06_MHz": [-72.1, -37.6, -36.8], "axis_of_b_in_HSE06": "0.61 0.00 0.80", "quadrupole_coupling_eQVzz/h_MHz": {"HSE06": -7.2, "DD-PBE0": -7.22, "r²SCAN": -7.15, "PBEsol": -6.78}, "η_in_HSE06": 0.83}, {"nucleus": "¹⁷O", "count": 2, "place_Å": "0.57 -1.13 -0.52", "from_the_nearest_atom_with_the_most_spin_Å": 1.37, "neighbours": "1 C at 1.37 Å and 2 Ga at 1.97 to 2.15 Å", "spin_on_each_atom": {"HSE06": 0.096, "DD-PBE0": 0.096, "r²SCAN": 0.091, "PBEsol": 0.09}, "spin_in_its_sphere_in_HSE06": {"s": 0.004, "p": 0.069}, "isotropic_a_MHz": {"HSE06": -29.8, "DD-PBE0": -29.7, "r²SCAN": -37.9, "PBEsol": -31.7}, "core's_part_of_a_in_HSE06_MHz": 12.7, "axial_b_MHz": {"HSE06": -18.1, "DD-PBE0": -18.2, "r²SCAN": -17.5, "PBEsol": -15.4}, "principal_values_in_HSE06_MHz": [-66.0, -12.3, -11.0], "axis_of_b_in_HSE06": "0.29 0.24 0.93", "quadrupole_coupling_eQVzz/h_MHz": {"HSE06": 7.86, "DD-PBE0": 7.87, "r²SCAN": 7.8, "PBEsol": 7.77}, "η_in_HSE06": 0.94}, {"nucleus": "⁶⁹Ga", "count": 2, "place_Å": "1.40 -1.51 1.23", "from_the_nearest_atom_with_the_most_spin_Å": 2.4, "neighbours": "4 O at 1.79 to 1.97 Å", "spin_on_each_atom": {"HSE06": 0.011, "DD-PBE0": 0.011, "r²SCAN": 0.01, "PBEsol": 0.013}, "spin_in_its_sphere_in_HSE06": {"s": -0.003, "p": -0.003, "d": 0.009}, "isotropic_a_MHz": {"HSE06": -46.7, "DD-PBE0": -47.2, "r²SCAN": -46.7, "PBEsol": -27.9}, "axial_b_MHz": {"HSE06": 3.9, "DD-PBE0": 3.89, "r²SCAN": 3.63, "PBEsol": 3.68}, "principal_values_in_HSE06_MHz": [-51.4, -49.9, -38.9], "axis_of_b_in_HSE06": "-0.46 0.83 0.31", "quadrupole_coupling_eQVzz/h_MHz": {"HSE06": 43.1, "DD-PBE0": 43.2, "r²SCAN": 41.5, "PBEsol": 41.8}, "η_in_HSE06": 0.42}, {"nucleus": "⁶⁹Ga", "count": 1, "place_Å": "4.30 -0.01 1.61", "from_the_nearest_atom_with_the_most_spin_Å": 4.59, "neighbours": "6 O at 1.92 to 2.10 Å", "spin_on_each_atom": {"HSE06": 0.002, "DD-PBE0": 0.002, "r²SCAN": 0.002, "PBEsol": 0.003}, "spin_in_its_sphere_in_HSE06": {"s": 0.001, "p": 0.001}, "isotropic_a_MHz": {"HSE06": 20.8, "DD-PBE0": 19.9, "r²SCAN": 26.7, "PBEsol": 49.0}, "axial_b_MHz": {"HSE06": 1.01, "DD-PBE0": 1.01, "r²SCAN": 1.04, "PBEsol": 1.0}, "principal_values_in_HSE06_MHz": [22.9, 19.8, 19.8], "axis_of_b_in_HSE06": "0.99 0.00 0.13", "quadrupole_coupling_eQVzz/h_MHz": {"HSE06": 14.6, "DD-PBE0": 14.6, "r²SCAN": 14.1, "PBEsol": 14.0}, "η_in_HSE06": 0.54}, {"nucleus": "⁶⁹Ga", "count": 2, "place_Å": "-0.19 -3.04 3.76", "from_the_nearest_atom_with_the_most_spin_Å": 4.84, "neighbours": "6 O at 1.91 to 2.11 Å", "spin_on_each_atom": {"HSE06": 0.002, "DD-PBE0": 0.002, "r²SCAN": 0.002, "PBEsol": 0.003}, "spin_in_its_sphere_in_HSE06": {"s": 0.001, "p": 0.001}, "isotropic_a_MHz": {"HSE06": 15.6, "DD-PBE0": 14.8, "r²SCAN": 22.3, "PBEsol": 43.9}, "axial_b_MHz": {"HSE06": 0.73, "DD-PBE0": 0.73, "r²SCAN": 0.8, "PBEsol": 0.83}, "principal_values_in_HSE06_MHz": [17.1, 14.9, 14.9], "axis_of_b_in_HSE06": "-0.08 -0.66 0.75", "quadrupole_coupling_eQVzz/h_MHz": {"HSE06": 12.4, "DD-PBE0": 12.5, "r²SCAN": 12.0, "PBEsol": 12.0}, "η_in_HSE06": 0.51}], "agreement_between_methods": {"about": "Each is against HSE06. The overlap is 1 − Σ|s − s′|/Σ(|s| + |s′|) over all atoms, and is 1 where their spins are the same. The counts and the mean are over the shells above that have a principal value of 5 MHz or more in HSE06, and the mean is of the changes' sizes, in the principal value whose axis lies nearest to that of HSE06's largest. DD-PBE0 has nearly HSE06's share of exact exchange in this host, so their agreement is little test.", "DD-PBE0": {"overlap_of_the_atoms'_spins": 1.0, "shells_with_the_same_sign_of_a": "8 of 8", "same_strongest_shell": true, "mean_change_in_the_largest_principal_value_percent": 2}, "r²SCAN": {"overlap_of_the_atoms'_spins": 0.98, "shells_with_the_same_sign_of_a": "8 of 8", "same_strongest_shell": true, "mean_change_in_the_largest_principal_value_percent": 18}, "PBEsol": {"overlap_of_the_atoms'_spins": 0.88, "shells_with_the_same_sign_of_a": "8 of 8", "same_strongest_shell": true, "mean_change_in_the_largest_principal_value_percent": 59}}, "host_crystal": {"space_group": "C2/m", "primitive_cell_Å": ["0.0000 3.0398 0.0000", "-1.3888 0.0000 5.6410", "6.1283 -1.5199 0.0022"], "supercell_matrix": [[-2, -2, -1], [-4, 1, 0], [1, -1, -2]], "nearest_image_Å": 12.6}, "run_times": ["a rough start in PBEsol or PBEsol+U, an HSE06 relaxation, and the couplings in HSE06 and then in the three other methods, in VASP (171 atoms): 7,617 s on 32 vCPUs (AMD EPYC)."]}